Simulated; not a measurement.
{"formula": "LaIr2GaSi", "space_group": "P4/nmm", "property": "surface energy and work function", "of": {"face": "(0 0 1)", "terminations": ["half a plane of La, with Si at 1.35 Å beneath it as cut", "half a plane of La, with Ir at 1.07 Å beneath it as cut"]}, "method": {"name": "r²SCAN on a slab", "program": "dft", "known_error": "In our r²SCAN tests, work functions were 0.2 eV too low on average and up to 0.7 (37 faces of 16 crystals), and five elements' mean surface energies within 21% of measurement; compounds' are untested."}, "notes": ["The surface stress is rough: in our test on one face of a metal, it went from 0.8 to 1.9 N/m with the mesh and the thickness.", "The cut leaves half of one plane on each side, and a face that ends in a whole plane can have very different values.", "The cut breaks 22.9 La–Ir (3.14 to 3.34 Å), 11.4 La–Ga (3.32 Å), 11.4 La–Si (3.25 Å) and 5.7 Ir–Si (2.42 Å) bonds per nm², for the two new faces together.", "The slab's two sides differ, so its energy and stress are their means, and any pair of numbers is in the order of the terminations.", "The slab is bare and stoichiometric. A learned potential (PET-OMat) chose its cut and starting positions, from which r²SCAN relaxed it, with its middle held. A reconstruction may have been missed, and no other thickness was tried.", "The values leave out spin–orbit coupling."], "structure": {"origin_choice": 2, "cell": {"a": 4.181, "c": 10.367}, "sites": [["La", "2c", 0.25, 0.25, 0.2513], ["Ir", "2a", 0.75, 0.25, 0], ["Ir", "2c", 0.25, 0.25, 0.6452], ["Ga", "2b", 0.75, 0.25, 0.5], ["Si", "2c", 0.25, 0.25, 0.879]], "relaxed_in": "r²SCAN", "starting_structure": "a calculated one from the Open Quantum Materials Database", "slab": {"atoms": 40, "thickness_A": 20.7, "surface_cell": {"a": 4.18, "b": 8.36, "gamma": 90.0}}}, "values": {"mean_surface_energy_J_per_m2": 1.73, "work_function_eV": [2.29, 2.7], "mean_tensile_surface_stress_averaged_over_directions_N_per_m": 1.8, "outer_atoms_move_out_from_slab_middle_A": [{"La": -0.33}, {"La": -0.18}]}, "ground_state": {"method": "r²SCAN", "program": "dft", "energy_above_hull_meV_per_atom": 0, "magnetic_order": "none"}, "notes_on_the_results": {"notes": ["Another cut of this face gives 1.55 J/m², as the mean of its two sides."]}, "run_times": {"this_property": ["The learned potential PET-OMat, first guess at the structure, which DFT may not use (10 atoms): 8 s on 4 vCPUs (Intel Xeon).", "The learned potential PET-OMat, screening and relaxations of candidate slabs, 3 runs (at most 112 atoms): from 44 s (1 face) to 3.8 min (13 faces) on 16 vCPUs (AMD EPYC), summing to 5.5 min.", "r²SCAN relaxation in a fixed cell, 4 runs (cell with vacuum): from 34 s (20 atoms, 81 k-points, 5 steps) to 96 s (40 atoms, 28 k-points, 5 steps) on 16 vCPUs (Intel Xeon), summing to 4.5 min.", "r²SCAN single point, 8 runs: from 15 s (10 atoms, 1,183 k-points) to 1.9 min (40 atoms, 50 k-points, cell with vacuum) on 16 vCPUs (Intel Xeon), summing to 6.8 min.", "Together these used 4.5 vCPU-hours.", "These runs were for 4 cuts of its faces together."]}}